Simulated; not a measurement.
{"formula": "RbNdSnBr6", "space_group": "P312", "property": "Bader charges", "method": {"name": "r²SCAN+rVV10, with Bader's analysis of the density", "program": "our DFT code", "known_error": "In our tests on ten compounds of lanthanides with 4f in the core, our DFT code's charge on the lanthanide was 0.03 to 0.08 e higher than VASP's, and no other element's differed by more."}, "notes": ["A Bader charge is not an oxidation state: in a salt it's usually smaller, and in an alloy it also counts how the atoms share the space.", "Our own script averages the atoms' charges, and gives any maximum of the density on a bond between two like atoms of a non-metal or metalloid to those atoms.", "The values leave out spin–orbit coupling.", "The remaining notes are on the crystal's structure and ground state.", "Nd is calculated as trivalent, with its 4f electrons held in the core, so their moment and levels are left out. Its PAW file is pslibrary's, regenerated with an added f projector that was set by agreement with VASP.", "The gap in r²SCAN+rVV10 is usually too narrow, but the 4f levels that are left out, above all Pr's and Tb's, can really lie inside a wide gap, and make the real one narrower still.", "With spin–orbit coupling a gap in r²SCAN+rVV10 is usually too narrow, so it needn't be nearer the real one than the gap without.", "The ground state's values with spin–orbit coupling are our DFT code's without it, plus the changes that VASP finds in r²SCAN, since our DFT code can't add it with our PAW files that hold 4f electrons in the core."], "caution": "The crystal's structure or ground state is in some doubt; see the notes after the results.", "values": {"mean_charges_e": {"Rb": 0.86, "Nd": 2.05, "Sn": 1.22, "Br": -0.69}, "mean_basin_volumes_Å3": {"Rb": 29.7, "Nd": 19.7, "Sn": 23.4, "Br": 44.1}}, "structure": {"cell": {"a": 7.636, "c": 6.969}, "sites": [["Rb", "1a", 0, 0, 0], ["Nd", "1d", "1/3", "2/3", 0.5], ["Sn", "1f", "2/3", "1/3", 0.5], ["Br", "6l", 0.0071, 0.3774, 0.2598]], "relaxed_in": "r²SCAN+rVV10", "starting_structure": "a calculated one from the Alexandria database"}, "ground_state": {"method": "r²SCAN+rVV10", "program": "our DFT code", "energy_above_hull_meV_per_atom": 64, "magnetic_order_without_4f_moments": "none"}, "notes_on_the_results": {"notes": ["The basins leave out 4% of the cell, where the density is under 0.001 electrons per bohr³.", "The remaining notes are on the crystal's structure and ground state.", "The ground state's band edges weren't searched for again with spin–orbit coupling, so its gap with that may be too wide."]}, "run_times": {"this_property": ["Our DFT code, r²SCAN+rVV10 single point with Bader charges (9 atoms, 150 k-points): 49 s on 4 vCPUs (Intel Xeon)."]}}